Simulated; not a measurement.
{"formula": "SrPdP", "space_group": "I4_1md", "property": "plasma frequency and Fermi velocity", "method": {"name": "r²SCAN", "program": "The DFT code and BoltzTraP2 26.3.1", "known_error": "In our tests on 28 metals, its plasma frequencies missed the measured ones by 13% in the median and were mostly too high, most of all in the magnets Fe and FeSn, at 1.7 and 2.6 times the measured."}, "notes": ["BoltzTraP2 interpolated the bands from 387 irreducible k-points. The sums over the Fermi surface are at 300 K, without spin–orbit coupling. The plasma frequency is Drude's, unscreened. All electrons are taken to have one mean free path λ, which isn't calculated. Correlations that make electrons heavier are left out."], "caution": "The crystal's structure or ground state is in some doubt; see the notes after the results.", "structure": {"cell": {"a": 4.242, "c": 14.453}, "sites": [["Sr", "4a", 0, 0, 0], ["Pd", "4a", 0, 0, 0.4157], ["P", "4a", 0, 0, 0.5828]], "relaxed_in": "r²SCAN", "starting_structure": "a calculated one from the Alexandria database"}, "values": {"plasma_frequency_eV": 3.86, "rms_fermi_velocity_1e5_m_per_s": 5.57, "resistivity_times_mean_free_path_1e-16_ohm_m2": 18.6, "lowest_plasma_frequency_eV": 3.5, "highest_plasma_frequency_eV": 4.03, "resistivity_times_mean_free_path_along_best_axis_1e-16_ohm_m2": 16.6, "resistivity_times_mean_free_path_along_worst_axis_1e-16_ohm_m2": 24.5}, "ground_state": {"method": "r²SCAN", "program": "dft", "energy_above_hull_meV_per_atom": 13, "magnetic_order": "none"}, "notes_on_the_results": {"notes": ["The plasma frequency is 4.03 eV in the ab plane and 3.50 along c, with a root mean square of 3.86. On their own k-mesh, these sums have 0.40 states per eV and atom at the Fermi level.", "The resistivity times λ is 16.6 × 10⁻¹⁶ Ω m² in the ab plane and 24.5 along c, with a harmonic mean of 18.6.", "The remaining notes are on the crystal's structure and ground state.", "The crystal lies 13 meV per atom above another structure of this formula, one built by analogy with a form of SrPdAs, in space group P6_3/mmc."]}, "run_times": {"this_property": ["r²SCAN single point with band energies, 2 runs (6 atoms, 400 k-points): 20 s (bands at 65 k-points) and 32 s (bands at 161 k-points) on 4 vCPUs (Intel Xeon).", "r²SCAN single point with band energies, 3 runs (6 atoms, 400 k-points): from 7 s to 10 s (both of those: bands at 320 k-points) on 16 vCPUs, summing to 27 s.", "BoltzTraP2, band interpolation and Boltzmann transport, 3 runs (6 atoms, 3 bands): from 4 s (65 irreducible k-points) to 4 s (387 irreducible k-points) on 4 vCPUs (Intel Xeon), summing to 12 s.", "Together these used 11 vCPU-minutes."]}}